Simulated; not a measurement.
{"formula": "Hf2Nb2C3", "space_group": "C2/m", "property": "surface energy and work function", "of": {"face": "(2 0 -1)", "termination": "Hf, with C at 0.54 Å beneath it as cut"}, "method": {"name": "r²SCAN on a slab", "program": "dft", "known_error": "In our r²SCAN tests, work functions were 0.2 eV too low on average and up to 0.7 (37 faces of 16 crystals), and five elements' mean surface energies within 21% of measurement; compounds' are untested."}, "notes": ["The surface stress is rough: in our test on one face of a metal, it went from 0.8 to 1.9 N/m with the mesh and the thickness.", "The cut breaks 27.3 Hf–Nb (3.13 to 3.28 Å), 18.2 Hf–C (2.33 Å) and 9.1 Hf–Hf (3.27 Å) bonds per nm², for the two new faces together.", "The slab is bare and stoichiometric. A learned potential (PET-OMat) chose its cut and starting positions, from which r²SCAN relaxed it. A reconstruction may have been missed, and no other thickness was tried.", "The values leave out spin–orbit coupling."], "structure": {"cell": {"a": 10.813, "b": 3.239, "c": 5.512, "beta": 103.17}, "sites": [["Hf", "4i", 0.379, 0, 0.1329], ["Nb", "4i", 0.1386, 0, 0.3578], ["C", "2a", 0, 0, 0], ["C", "4i", 0.2502, 0, 0.749]], "relaxed_in": "r²SCAN", "starting_structure": "a calculated one from the Alexandria database", "slab": {"atoms": 28, "thickness_A": 17.1, "surface_cell": {"a": 3.24, "b": 6.98, "gamma": 76.6}}}, "values": {"surface_energy_J_per_m2": 3.02, "work_function_eV": 3.76, "tensile_surface_stress_averaged_over_directions_N_per_m": -1.2, "outer_atoms_move_out_from_slab_middle_A": {"Hf": -0.18}}, "ground_state": {"method": "r²SCAN", "program": "dft", "energy_above_hull_meV_per_atom": 20, "magnetic_order": "none"}, "run_times": {"this_property": ["The learned potential PET-OMat, first guess at the structure, which DFT may not use (7 atoms): 9 s on 4 vCPUs (AMD EPYC).", "The learned potential PET-OMat, screening and relaxations of candidate slabs, 4 runs (at most 112 atoms): from 32 s (1 face) to 97 s (15 faces) on 16 vCPUs, summing to 3.5 min.", "r²SCAN relaxation in a fixed cell, 4 runs (cell with vacuum): from 36 s (21 atoms, 84 k-points, 5 steps) to 88 s (42 atoms, 42 k-points, 5 steps) on 16 vCPUs (AMD EPYC), summing to 3.8 min.", "r²SCAN single point, 7 runs: from 25 s (7 atoms, 2,176 k-points) to 86 s (42 atoms, 90 k-points, cell with vacuum) on 16 vCPUs (AMD EPYC), summing to 5.7 min.", "r²SCAN single point (7 atoms, 2,210 k-points): 2.0 min on 4 vCPUs (Intel Xeon Platinum 8375C).", "Together these used 3.6 vCPU-hours.", "These runs were for 4 cuts of its faces together."]}}